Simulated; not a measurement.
{"formula": "Sr6YRh(BO3)6", "space_group": "R-3", "property": "vacancy", "of": {"defect": "Rh vacancy", "charge": 0}, "method": {"name": "r²SCAN supercell, relaxed in a fixed cell", "program": "dft", "known_error": "In 25 pure metals the vacancy's energy was 0.3 eV from the measured one on average and up to 1.1 eV off, and five vacancies other than O's in compounds with a gap were 0.2 to 1.1 eV too low; no alloy or metallic compound was checked, and of magnetic compounds only two oxides, whose O vacancies were 0.3 and 0.9 eV too high."}, "notes": ["Only the neutral defect was calculated, though in a crystal with a gap a charged one may cost less.", "The remaining notes are on the crystal's structure and ground state.", "In our tests on compounds of Rh, Ir, Pd, Pt or Au with oxygen or a halogen, the gap in r²SCAN was typically 30 to 50% narrower than HSE06's, which may itself be too wide."], "caution": "Some of these results are doubtful; see the notes after them.", "structure": {"cell": {"a": 12.231, "c": 9.116}, "sites": [["Sr", "18f", 0.0427, 0.4708, 0.3034], ["Y", "3a", 0, 0, 0], ["Rh", "3b", 0, 0, 0.5], ["B", "18f", 0.0562, 0.1928, 0.2408], ["O", "18f", 0.0071, 0.2631, 0.1873], ["O", "18f", 0.0322, 0.8726, 0.1534], ["O", "18f", 0.0419, 0.1631, 0.3895]], "relaxed_in": "r²SCAN", "starting_structure": "a calculated one from the Materials Cloud three-dimensional crystals database, as copied in the data set Massive Atomic Diversity"}, "values": {"formation_energy_with_its_atom_put_in_its_element_eV": null, "element_as": null, "change_of_net_moment_muB": null}, "ground_state": {"method": "r²SCAN", "program": "dft", "energy_above_hull_meV_per_atom": 0, "magnetic_order": "none"}, "notes_on_the_results": {"notes": ["Those differ slightly, which adds to the error of any difference between the runs, and can by itself fail a check.", "Its energy isn't settled. The electrons or holes that it frees crowd the bands of so small a supercell, which can make its energy far too high. In a supercell of 128 atoms that repeats every 12.2 Å, the calculation gave 3.78 eV for the vacancy, against fcc Rh (space group Fm-3m). That is after 1.71 eV was taken off, by an estimate, for electrons or holes that crowd the bands. A lone vacancy's energy in this crystal may be very different, so nothing here counts as a value. A learned potential (PET-OMat) gave DFT its first guess. Three further starting structures for DFT had a new bond between two of the vacancy's anions, or one anion moved into the empty site. Those gave no clearly lower form."]}, "run_times": {"this_property": ["The learned potential PET-OMat, relaxations of a supercell with a vacancy (127 atoms, 1 defect position): 2.4 min on 16 vCPUs (Intel Xeon).", "r²SCAN relaxation in a fixed cell, 9 runs (4 k-points): from 14 s (128 atoms, 6 steps) to 4.9 min (127 atoms, spin-polarised, 11 steps) on 16 vCPUs, summing to 16 min.", "r²SCAN single point, 4 runs (127 atoms, 4 k-points, spin-polarised): 73 s to 10 min each on 16 vCPUs (AMD EPYC), summing to 14 min.", "r²SCAN relaxation in a fixed cell, 2 runs (127 atoms, 4 k-points, spin-polarised): 5.5 min (8 steps) and 17 min (7 steps) on 16 vCPUs.", "r²SCAN single point, 2 runs (32 atoms): 7 s (16 k-points) and 12 s (4×4×4 k-mesh) on 4 vCPUs (AMD EPYC).", "r²SCAN single point, 8 runs (127 atoms): from 10 s (4 k-points) to 3.3 min (4 k-points, spin-polarised) on 16 vCPUs, summing to 12 min.", "Together these used 18 vCPU-hours.", "Its runs, timed or not, include those on the perfect crystal, but not any shared ones behind its element's energy."]}}